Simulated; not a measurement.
{"material": "amorphous Ga₀.₉Al₀.₁O₁.₅ on Si", "family": "amorphous insulators on silicon, germanium and other cubic channels", "design": {"channel": "Si", "host": "Ga", "guest": "Al", "share": 0.1, "nitrogen": 0}, "what": "one periodic stack of amorphous Ga₀.₉Al₀.₁O₁.₅ and Si(001), with two interfaces", "formula": "Al5Ga49O97Si88", "method": "A stack is periodic, with two abrupt interfaces on Si(001), and has no native oxide, interlayer, hydrogen or fixed charge. The insulator has just enough extra anions to take the electrons of the faces' cut bonds. The insulator was melted and quenched between the faces by the learned potential PET-MAD, with every mass set to 25 u, under restraints that keep the channel whole, its back bonds free of anions, the anions apart and the film unpolarised. Then r²SCAN relaxed it for up to about eight steps at one k-point, with the channel's inner planes held, and lined up the two sides by the potentials at their atoms. The insulator's edges are medians over 6 cells of the glass alone, which PET-MAD quenched and r²SCAN relaxed. They are from PBE0 with 1/ε∞ of exact exchange, in one snapshot of PET-MAD's zero-point and 300 K vibrations. The channel's edges are HSE06's at r²SCAN's lattice, with the valence edge raised as spin–orbit coupling raises r²SCAN's. The code is our DFT code, but for the channel's lattice and spin–orbit shift and the glass's ε∞, which are VASP's.", "check_against_measurements": {"summary": "This method failed its check, against internal photoemission from one group on 12 channels and photoemission from seven groups on silicon. Between channels, a change in the insulator's conduction edge over the channel's valence edge was 0.68 eV off (root mean square), where 0.5 was allowed and predicting no change gives 0.70. A change of insulator was 0.69 eV off for electrons, against 0.64, and 0.87 for holes, against 0.92. Without silica, both were about twice as far off as predicting no change. Against internal photoemission, the conduction edges of insulators other than silica lay 0.5 eV too low on silicon, on average, and 0.5 eV too high on germanium. Barriers for holes were 0.7 eV too high on average, and Al₂O₃'s and HfO₂'s on silicon 0.9 to 2.3 eV too high. Nine of the alloy channels weren't compared, SiGe among them. The channel's gap, which the barrier for electrons subtracts, is unchecked, as are the density, the permittivity and the bonds.", "properties": {}}, "caveats": ["The potential feels no long-range field, and it sets where the ions near the interface end up, and so the interface's dipole. Melting eight pairs again in r²SCAN moved their mean barriers by up to 0.7 eV, and the standard errors leave that out.", "A stack has a gap if r²SCAN gives it over 0.3 eV at its one k-point. The others are averaged in, and the mean is unsound if they are the majority.", "By our own rule, a cell is partly crystallised if its cations' strongest Bragg peak is over half a perfect crystal's. Glassy ones have 0.15 to 0.4 of it, and some lie between.", "The hybrid's gaps of these glasses can miss those of real films by about 2 eV either way. Silica's is 9.9 eV against a measured 8.9 (Afanas'ev and Stesmans, 2000)."], "this_stack": {"electron_barrier_ev": null, "hole_barrier_ev": null, "r2scan_gap_at_one_k_point_ev": 0.098}, "mean_of_all_stacks": {"electron_barrier_ev": null, "hole_barrier_ev": null, "percent_with_a_gap": 0.0}, "partly_crystallised": false, "strongest_bragg_peak_of_the_cations": 0.233, "mean_atom_of_the_channel_faces": {"bonds_to_insulator_anions": 2.0, "bonds_to_insulator_cations": 0.0, "bonds_along_the_face": 0.0, "share_with_under_four_bonds": 0.0}, "largest_force_left_ev_angstrom": 0.057, "quench_ps": 15.3, "structure_from_learned_potential": {"lattice_angstrom": [[10.88, 0.0, 0.0], [0.0, 10.88, 0.0], [0.0, 0.0, 32.332]], "sites_fractional": [["Si", 0.0206, 0.0177, 0.4192], ["Si", 0.244, 0.2114, 0.4234], ["Si", 0.0339, 0.496, 0.4264], ["Si", 0.2296, 0.7174, 0.42], ["Si", 0.5431, 0.9974, 0.4174], ["Si", 0.7347, 0.2162, 0.4233], ["Si", 0.5247, 0.5251, 0.4243], ["Si", 0.7433, 0.7218, 0.4174], ["Si", 0.1397, 0.3629, 0.3813], ["Si", 0.3857, 0.1085, 0.3807], ["Si", 0.1253, 0.8679, 0.38], ["Si", 0.3796, 0.6206, 0.3788], ["Si", 0.6244, 0.3675, 0.3841], ["Si", 0.8778, 0.1238, 0.378], ["Si", 0.6439, 0.8654, 0.3733], ["Si", 0.8847, 0.603, 0.3813], ["Si", 0.0029, 0.2525, 0.3374], ["Si", 0.2509, 0.995, 0.3376], ["Si", 0.9969, 0.744, 0.3382], ["Si", 0.2523, 0.4965, 0.3373], ["Si", 0.4983, 0.2486, 0.3389], ["Si", 0.7568, 0.0024, 0.3344], ["Si", 0.4999, 0.7498, 0.3361], ["Si", 0.748, 0.4924, 0.3386], ["Si", 0.125, 0.125, 0.2944], ["Si", 0.375, 0.375, 0.2944], ["Si", 0.125, 0.625, 0.2944], ["Si", 0.375, 0.875, 0.2944], ["Si", 0.625, 0.125, 0.2944], ["Si", 0.875, 0.375, 0.2944], ["Si", 0.625, 0.625, 0.2944], ["Si", 0.875, 0.875, 0.2944], ["Si", 0.0, 0.0, 0.2524], ["Si", 0.25, 0.25, 0.2524], ["Si", 0.0, 0.5, 0.2524], ["Si", 0.25, 0.75, 0.2524], ["Si", 0.5, 0.0, 0.2524], ["Si", 0.75, 0.25, 0.2524], ["Si", 0.5, 0.5, 0.2524], ["Si", 0.75, 0.75, 0.2524], ["Si", 0.125, 0.375, 0.2103], ["Si", 0.375, 0.125, 0.2103], ["Si", 0.125, 0.875, 0.2103], ["Si", 0.375, 0.625, 0.2103], ["Si", 0.625, 0.375, 0.2103], ["Si", 0.875, 0.125, 0.2103], ["Si", 0.625, 0.875, 0.2103], ["Si", 0.875, 0.625, 0.2103], ["Si", 0.0, 0.25, 0.1682], ["Si", 0.25, 0.0, 0.1682], ["Si", 0.0, 0.75, 0.1682], ["Si", 0.25, 0.5, 0.1682], ["Si", 0.5, 0.25, 0.1682], ["Si", 0.75, 0.0, 0.1682], ["Si", 0.5, 0.75, 0.1682], ["Si", 0.75, 0.5, 0.1682], ["Si", 0.125, 0.125, 0.1262], ["Si", 0.375, 0.375, 0.1262], ["Si", 0.125, 0.625, 0.1262], ["Si", 0.375, 0.875, 0.1262], ["Si", 0.625, 0.125, 0.1262], ["Si", 0.875, 0.375, 0.1262], ["Si", 0.625, 0.625, 0.1262], ["Si", 0.875, 0.875, 0.1262], ["Si", 0.999, 0.0034, 0.0797], ["Si", 0.2446, 0.2562, 0.0839], ["Si", 0.997, 0.5025, 0.0831], ["Si", 0.2462, 0.7566, 0.0854], ["Si", 0.5014, 0.9982, 0.0846], ["Si", 0.7487, 0.2539, 0.0817], ["Si", 0.501, 0.4965, 0.0847], ["Si", 0.7476, 0.7563, 0.0824], ["Si", 0.1221, 0.3794, 0.0395], ["Si", 0.3778, 0.1309, 0.0464], ["Si", 0.1386, 0.8823, 0.0383], ["Si", 0.3692, 0.623, 0.0487], ["Si", 0.628, 0.3874, 0.038], ["Si", 0.8721, 0.1355, 0.0358], ["Si", 0.6213, 0.8795, 0.0388], ["Si", 0.8757, 0.635, 0.0405], ["Si", 0.9764, 0.2902, 0.993], ["Si", 0.2611, 0.0262, 0.997], ["Si", 0.0269, 0.7362, 0.9997], ["Si", 0.2324, 0.5307, 0.0017], ["Si", 0.509, 0.2405, 0.0032], ["Si", 0.7186, 0.0328, 0.9947], ["Si", 0.4943, 0.731, 0.0047], ["Si", 0.7665, 0.5041, 0.9945], ["O", 0.5142, 0.9029, 0.4545], ["O", 0.4306, 0.2678, 0.9596], ["O", 0.0248, 0.3813, 0.7418], ["Ga", 0.732, 0.3468, 0.6406], ["Ga", 0.0049, 0.1869, 0.5807], ["O", 0.7459, 0.3077, 0.9005], ["Ga", 0.9034, 0.9093, 0.9277], ["O", 0.5356, 0.9664, 0.9076], ["O", 0.033, 0.1533, 0.6369], ["O", 0.3556, 0.0034, 0.7552], ["Ga", 0.1487, 0.9626, 0.8701], ["Ga", 0.9431, 0.3506, 0.7894], ["Ga", 0.3793, 0.6459, 0.4959], ["O", 0.208, 0.7402, 0.5657], ["Ga", 0.4266, 0.9929, 0.6454], ["O", 0.5395, 0.6075, 0.8071], ["Ga", 0.112, 0.4516, 0.8654], ["O", 0.7533, 0.1936, 0.626], ["O", 0.2958, 0.2151, 0.8071], ["O", 0.7741, 0.9924, 0.9504], ["O", 0.0675, 0.8057, 0.8519], ["O", 0.971, 0.818, 0.5311], ["O", 0.3032, 0.4876, 0.9611], ["O", 0.4415, 0.771, 0.5298], ["Ga", 0.5072, 0.7357, 0.8404], ["O", 0.4102, 0.2525, 0.5471], ["O", 0.2758, 0.0693, 0.6671], ["O", 0.9599, 0.5462, 0.8843], ["O", 0.4775, 0.6064, 0.6766], ["O", 0.7977, 0.2614, 0.4657], ["O", 0.0116, 0.2774, 0.9437], ["O", 0.8709, 0.3958, 0.99], ["O", 0.9769, 0.6878, 0.6195], ["O", 0.3188, 0.9635, 0.5989], ["O", 0.6349, 0.3195, 0.821], ["O", 0.9679, 0.7887, 0.9579], ["Ga", 0.7342, 0.8724, 0.7813], ["O", 0.6489, 0.0148, 0.7687], ["Al", 0.6955, 0.0596, 0.6506], ["O", 0.3914, 0.7857, 0.9742], ["O", 0.0949, 0.1211, 0.7326], ["O", 0.4092, 0.7376, 0.7392], ["Ga", 0.3082, 0.8416, 0.7704], ["O", 0.7994, 0.6165, 0.5392], ["O", 0.5057, 0.7226, 0.8967], ["O", 0.8409, 0.0474, 0.6901], ["O", 0.6861, 0.1045, 0.8497], ["Ga", 0.7616, 0.2677, 0.52], ["Ga", 0.1997, 0.9287, 0.6426], ["O", 0.7806, 0.3859, 0.6942], ["Ga", 0.8383, 0.6338, 0.7622], ["O", 0.1426, 0.7906, 0.7592], ["O", 0.7946, 0.9579, 0.6189], ["O", 0.2219, 0.1133, 0.8871], ["O", 0.5998, 0.1299, 0.9798], ["Ga", 0.9484, 0.9861, 0.648], ["Al", 0.6292, 0.2506, 0.8706], ["O", 0.3219, 0.5162, 0.5297], ["Ga", 0.6732, 0.948, 0.8732], ["O", 0.9664, 0.9789, 0.4634], ["Ga", 0.6908, 0.5179, 0.5627], ["O", 0.0717, 0.5014, 0.5653], ["Ga", 0.4095, 0.8525, 0.9238], ["Ga", 0.0386, 0.3842, 0.524], ["O", 0.8959, 0.9404, 0.7716], ["O", 0.5637, 0.3678, 0.658], ["Ga", 0.6883, 0.1729, 0.7918], ["Ga", 0.4657, 0.4129, 0.5332], ["O", 0.5559, 0.0538, 0.6116], ["O", 0.9296, 0.0651, 0.5488], ["O", 0.7274, 0.5685, 0.863], ["Ga", 0.5462, 0.6417, 0.7491], ["Ga", 0.1589, 0.1858, 0.6803], ["Ga", 0.5136, 0.0582, 0.7367], ["Ga", 0.5471, 0.8938, 0.5086], ["Ga", 0.519, 0.1267, 0.5626], ["O", 0.3397, 0.8416, 0.6639], ["O", 0.6318, 0.6282, 0.4305], ["O", 0.2913, 0.2418, 0.47], ["O", 0.018, 0.0133, 0.905], ["Al", 0.3099, 0.2252, 0.8597], ["O", 0.2869, 0.7486, 0.4651], ["O", 0.6795, 0.1327, 0.5415], ["Ga", 0.4702, 0.1113, 0.9311], ["Ga", 0.0326, 0.9713, 0.514], ["O", 0.5799, 0.218, 0.7429], ["O", 0.7501, 0.5377, 0.9441], ["O", 0.2003, 0.9997, 0.5215], ["Ga", 0.0453, 0.7825, 0.5812], ["Ga", 0.0264, 0.8564, 0.7979], ["O", 0.2053, 0.6321, 0.6895], ["O", 0.3508, 0.7893, 0.8226], ["Ga", 0.2289, 0.5714, 0.5733], ["O", 0.8202, 0.4828, 0.7869], ["O", 0.5595, 0.0133, 0.6842], ["Ga", 0.7744, 0.0062, 0.5646], ["O", 0.2399, 0.3283, 0.6848], ["Ga", 0.6604, 0.4851, 0.8124], ["O", 0.468, 0.2081, 0.8821], ["Ga", 0.2211, 0.7252, 0.8578], ["Ga", 0.2712, 0.164, 0.5199], ["Ga", 0.5871, 0.5893, 0.9241], ["O", 0.1499, 0.1121, 0.9807], ["O", 0.8869, 0.7331, 0.8058], ["O", 0.9417, 0.6286, 0.7171], ["O", 0.1285, 0.1177, 0.4294], ["O", 0.699, 0.7307, 0.7489], ["Ga", 0.9496, 0.5311, 0.6065], ["O", 0.126, 0.6132, 0.4304], ["Ga", 0.9212, 0.0849, 0.7395], ["Ga", 0.9348, 0.4526, 0.7031], ["O", 0.5849, 0.6397, 0.9794], ["Al", 0.3561, 0.7024, 0.6882], ["O", 0.471, 0.513, 0.4727], ["O", 0.2599, 0.8476, 0.896], ["O", 0.5273, 0.5123, 0.5811], ["O", 0.5098, 0.4557, 0.9049], ["Al", 0.3758, 0.3963, 0.9254], ["O", 0.6328, 0.1089, 0.4343], ["O", 0.065, 0.9353, 0.6049], ["O", 0.1429, 0.9885, 0.8109], ["O", 0.6409, 0.3877, 0.528], ["O", 0.2962, 0.5059, 0.6211], ["O", 0.7032, 0.8811, 0.5324], ["O", 0.9023, 0.3116, 0.5511], ["O", 0.2175, 0.5675, 0.8491], ["O", 0.3533, 0.0106, 0.956], ["Ga", 0.0761, 0.7349, 0.7077], ["O", 0.0635, 0.8834, 0.6804], ["O", 0.6337, 0.8462, 0.8284], ["O", 0.1311, 0.2455, 0.5438], ["O", 0.8112, 0.8376, 0.8852], ["Ga", 0.188, 0.4722, 0.6662], ["O", 0.5985, 0.4842, 0.7494], ["O", 0.0247, 0.337, 0.8375], ["Ga", 0.4691, 0.4959, 0.6351], ["Ga", 0.1031, 0.1478, 0.9278], ["O", 0.2568, 0.3535, 0.889], ["O", 0.8502, 0.2049, 0.7744], ["Ga", 0.6131, 0.3596, 0.7144], ["O", 0.0141, 0.44, 0.4726], ["O", 0.0201, 0.4517, 0.6528], ["Ga", 0.8667, 0.6831, 0.8615], ["Ga", 0.82, 0.4521, 0.8985], ["O", 0.4407, 0.0139, 0.5288], ["O", 0.1254, 0.6282, 0.9874], ["Ga", 0.3142, 0.8855, 0.5494], ["Ga", 0.2166, 0.1054, 0.7762], ["O", 0.7876, 0.4742, 0.6082], ["Ga", 0.8175, 0.7602, 0.5133], ["O", 0.8003, 0.7783, 0.4587]]}, "structure_after_r2scan": {"lattice_angstrom": [[10.88, 0.0, 0.0], [0.0, 10.88, 0.0], [0.0, 0.0, 32.332]], "sites_fractional": [["Si", 0.0183, 0.0216, 0.4189], ["Si", 0.2389, 0.2154, 0.4227], ["Si", 0.0303, 0.5012, 0.425], ["Si", 0.225, 0.7214, 0.4193], ["Si", 0.5395, 0.0018, 0.4171], ["Si", 0.7313, 0.2187, 0.4226], ["Si", 0.5215, 0.5291, 0.4241], ["Si", 0.7397, 0.7236, 0.4176], ["Si", 0.1363, 0.366, 0.3812], ["Si", 0.3821, 0.1115, 0.3811], ["Si", 0.122, 0.871, 0.3799], ["Si", 0.3763, 0.6238, 0.3791], ["Si", 0.6214, 0.3701, 0.3844], ["Si", 0.8755, 0.1264, 0.378], ["Si", 0.6412, 0.8677, 0.3741], ["Si", 0.8816, 0.6062, 0.3815], ["Si", 0.0022, 0.2528, 0.3371], ["Si", 0.25, 0.996, 0.3375], ["Si", 0.9961, 0.7446, 0.338], ["Si", 0.2518, 0.497, 0.3371], ["Si", 0.4974, 0.2488, 0.3387], ["Si", 0.756, 0.0021, 0.3345], ["Si", 0.4998, 0.7502, 0.3361], ["Si", 0.7472, 0.4935, 0.3385], ["Si", 0.125, 0.125, 0.2944], ["Si", 0.375, 0.375, 0.2944], ["Si", 0.125, 0.625, 0.2944], ["Si", 0.375, 0.875, 0.2944], ["Si", 0.625, 0.125, 0.2944], ["Si", 0.875, 0.375, 0.2944], ["Si", 0.625, 0.625, 0.2944], ["Si", 0.875, 0.875, 0.2944], ["Si", 0.0, 0.0, 0.2524], ["Si", 0.25, 0.25, 0.2524], ["Si", 0.0, 0.5, 0.2524], ["Si", 0.25, 0.75, 0.2524], ["Si", 0.5, 0.0, 0.2524], ["Si", 0.75, 0.25, 0.2524], ["Si", 0.5, 0.5, 0.2524], ["Si", 0.75, 0.75, 0.2524], ["Si", 0.125, 0.375, 0.2103], ["Si", 0.375, 0.125, 0.2103], ["Si", 0.125, 0.875, 0.2103], ["Si", 0.375, 0.625, 0.2103], ["Si", 0.625, 0.375, 0.2103], ["Si", 0.875, 0.125, 0.2103], ["Si", 0.625, 0.875, 0.2103], ["Si", 0.875, 0.625, 0.2103], ["Si", 0.0, 0.25, 0.1682], ["Si", 0.25, 0.0, 0.1682], ["Si", 0.0, 0.75, 0.1682], ["Si", 0.25, 0.5, 0.1682], ["Si", 0.5, 0.25, 0.1682], ["Si", 0.75, 0.0, 0.1682], ["Si", 0.5, 0.75, 0.1682], ["Si", 0.75, 0.5, 0.1682], ["Si", 0.125, 0.125, 0.1262], ["Si", 0.375, 0.375, 0.1262], ["Si", 0.125, 0.625, 0.1262], ["Si", 0.375, 0.875, 0.1262], ["Si", 0.625, 0.125, 0.1262], ["Si", 0.875, 0.375, 0.1262], ["Si", 0.625, 0.625, 0.1262], ["Si", 0.875, 0.875, 0.1262], ["Si", 0.9979, 0.0044, 0.0798], ["Si", 0.2428, 0.2573, 0.0842], ["Si", 0.9956, 0.5032, 0.0831], ["Si", 0.2442, 0.7574, 0.086], ["Si", 0.5003, 0.9998, 0.0849], ["Si", 0.7475, 0.2544, 0.0816], ["Si", 0.4993, 0.498, 0.085], ["Si", 0.7457, 0.7577, 0.0826], ["Si", 0.1199, 0.3794, 0.0394], ["Si", 0.3755, 0.132, 0.0469], ["Si", 0.1357, 0.8818, 0.0385], ["Si", 0.3648, 0.6224, 0.0495], ["Si", 0.6256, 0.3888, 0.0381], ["Si", 0.8702, 0.1359, 0.0352], ["Si", 0.6179, 0.8807, 0.0386], ["Si", 0.8733, 0.6365, 0.0409], ["Si", 0.9735, 0.2914, 0.9938], ["Si", 0.2578, 0.0257, 0.9987], ["Si", 0.0241, 0.7358, 0.0001], ["Si", 0.2289, 0.5312, 0.0024], ["Si", 0.5063, 0.2417, 0.004], ["Si", 0.7147, 0.033, 0.9952], ["Si", 0.4866, 0.7345, 0.0064], ["Si", 0.7651, 0.5039, 0.9959], ["O", 0.5068, 0.9103, 0.4549], ["O", 0.427, 0.2693, 0.9601], ["O", 0.0089, 0.3861, 0.7394], ["Ga", 0.7154, 0.3573, 0.6401], ["Ga", 0.9946, 0.1983, 0.5804], ["O", 0.7392, 0.3091, 0.9002], ["Ga", 0.8976, 0.9074, 0.9288], ["O", 0.5298, 0.9693, 0.908], ["O", 0.019, 0.1637, 0.6369], ["O", 0.3458, 0.0062, 0.7556], ["Ga", 0.1415, 0.964, 0.8707], ["Ga", 0.9325, 0.3557, 0.7879], ["Ga", 0.37, 0.6548, 0.495], ["O", 0.1963, 0.7502, 0.566], ["Ga", 0.4123, 0.0037, 0.6455], ["O", 0.5341, 0.6124, 0.8092], ["Ga", 0.1047, 0.4524, 0.8659], ["O", 0.7412, 0.2031, 0.6283], ["O", 0.2883, 0.215, 0.8076], ["O", 0.7668, 0.9921, 0.9499], ["O", 0.0626, 0.8074, 0.8522], ["O", 0.9601, 0.83, 0.5321], ["O", 0.2998, 0.4894, 0.9615], ["O", 0.4315, 0.7786, 0.5301], ["Ga", 0.5002, 0.7416, 0.8421], ["O", 0.4006, 0.2629, 0.5456], ["O", 0.2611, 0.0804, 0.6667], ["O", 0.9541, 0.545, 0.8856], ["O", 0.4631, 0.6153, 0.6714], ["O", 0.7948, 0.2631, 0.4655], ["O", 0.0101, 0.2774, 0.9443], ["O", 0.87, 0.3986, 0.9883], ["O", 0.967, 0.696, 0.6194], ["O", 0.3075, 0.9645, 0.6002], ["O", 0.6246, 0.3227, 0.8213], ["O", 0.9642, 0.7855, 0.9576], ["Ga", 0.7225, 0.8795, 0.7819], ["O", 0.6368, 0.0203, 0.7687], ["Al", 0.6798, 0.0683, 0.6498], ["O", 0.3833, 0.786, 0.9751], ["O", 0.0837, 0.1272, 0.7332], ["O", 0.4, 0.7386, 0.7386], ["Ga", 0.2991, 0.8433, 0.7699], ["O", 0.7923, 0.6283, 0.5429], ["O", 0.4979, 0.7249, 0.8979], ["O", 0.8304, 0.0516, 0.6909], ["O", 0.6784, 0.1072, 0.8495], ["Ga", 0.7529, 0.2757, 0.5187], ["Ga", 0.187, 0.9363, 0.6441], ["O", 0.7629, 0.3988, 0.6936], ["Ga", 0.8292, 0.6384, 0.7628], ["O", 0.1333, 0.7943, 0.7588], ["O", 0.7808, 0.9685, 0.6185], ["O", 0.2146, 0.1146, 0.8873], ["O", 0.5961, 0.1305, 0.9803], ["Ga", 0.9345, 0.9947, 0.648], ["Al", 0.6211, 0.2523, 0.8709], ["O", 0.3089, 0.5261, 0.5282], ["Ga", 0.6691, 0.9517, 0.8748], ["O", 0.959, 0.9834, 0.4629], ["Ga", 0.6779, 0.5252, 0.5611], ["O", 0.0569, 0.5122, 0.5633], ["Ga", 0.4028, 0.8566, 0.9256], ["Ga", 0.0276, 0.3923, 0.5224], ["O", 0.8851, 0.9438, 0.773], ["O", 0.5464, 0.3752, 0.6567], ["Ga", 0.6782, 0.1781, 0.7917], ["Ga", 0.4547, 0.4218, 0.5286], ["O", 0.5395, 0.0711, 0.6125], ["O", 0.9216, 0.0741, 0.5488], ["O", 0.7248, 0.5691, 0.863], ["Ga", 0.5363, 0.6472, 0.7519], ["Ga", 0.1437, 0.196, 0.6803], ["Ga", 0.5021, 0.0644, 0.7366], ["Ga", 0.538, 0.9009, 0.5086], ["Ga", 0.5097, 0.1387, 0.5619], ["O", 0.325, 0.8532, 0.6674], ["O", 0.6277, 0.6318, 0.4326], ["O", 0.2856, 0.2524, 0.4694], ["O", 0.0125, 0.0118, 0.9063], ["Al", 0.3031, 0.2263, 0.8603], ["O", 0.2807, 0.7591, 0.4645], ["O", 0.6714, 0.1431, 0.5426], ["Ga", 0.4648, 0.1134, 0.9322], ["Ga", 0.0242, 0.9808, 0.5132], ["O", 0.5677, 0.2243, 0.7423], ["O", 0.7409, 0.5391, 0.9454], ["O", 0.1909, 0.011, 0.5228], ["Ga", 0.0346, 0.7931, 0.5816], ["Ga", 0.018, 0.8574, 0.7984], ["O", 0.1934, 0.6388, 0.6882], ["O", 0.3441, 0.7908, 0.8219], ["Ga", 0.2143, 0.5804, 0.5709], ["O", 0.8066, 0.4852, 0.7855], ["O", 0.5479, 0.0188, 0.6841], ["Ga", 0.7664, 0.014, 0.5636], ["O", 0.2244, 0.3386, 0.6836], ["Ga", 0.6526, 0.4884, 0.8144], ["O", 0.4606, 0.2098, 0.8826], ["Ga", 0.2162, 0.7273, 0.8584], ["Ga", 0.2594, 0.1762, 0.5187], ["Ga", 0.5753, 0.5909, 0.9271], ["O", 0.1452, 0.1093, 0.9818], ["O", 0.8851, 0.7308, 0.8065], ["O", 0.9303, 0.6351, 0.7171], ["O", 0.126, 0.1199, 0.4321], ["O", 0.6893, 0.7359, 0.7508], ["Ga", 0.9325, 0.5425, 0.6036], ["O", 0.1238, 0.6167, 0.4322], ["Ga", 0.9112, 0.0875, 0.7401], ["Ga", 0.9195, 0.4606, 0.7011], ["O", 0.5762, 0.6412, 0.9812], ["Al", 0.3455, 0.7082, 0.6872], ["O", 0.4642, 0.5189, 0.4734], ["O", 0.2565, 0.8507, 0.8955], ["O", 0.5137, 0.5177, 0.5783], ["O", 0.5025, 0.4588, 0.9048], ["Al", 0.3697, 0.3972, 0.926], ["O", 0.6288, 0.1127, 0.4349], ["O", 0.0531, 0.9445, 0.6064], ["O", 0.1315, 0.9918, 0.8111], ["O", 0.633, 0.3959, 0.526], ["O", 0.2791, 0.5107, 0.6186], ["O", 0.6942, 0.8883, 0.5326], ["O", 0.8923, 0.3206, 0.5507], ["O", 0.2082, 0.5701, 0.8497], ["O", 0.3481, 0.0114, 0.9564], ["Ga", 0.0647, 0.7405, 0.7071], ["O", 0.0496, 0.8908, 0.6814], ["O", 0.6267, 0.8518, 0.8295], ["O", 0.1216, 0.2566, 0.5438], ["O", 0.8074, 0.8383, 0.8852], ["Ga", 0.1719, 0.481, 0.6637], ["O", 0.578, 0.4886, 0.7491], ["O", 0.0191, 0.3437, 0.8349], ["Ga", 0.4521, 0.5016, 0.6317], ["Ga", 0.0983, 0.1454, 0.9293], ["O", 0.2499, 0.3554, 0.8892], ["O", 0.84, 0.2085, 0.7744], ["Ga", 0.5953, 0.3675, 0.7134], ["O", 0.0018, 0.4453, 0.4711], ["O", 0.0038, 0.462, 0.6508], ["Ga", 0.8626, 0.683, 0.8624], ["Ga", 0.812, 0.4543, 0.9007], ["O", 0.4335, 0.0201, 0.5304], ["O", 0.1225, 0.6284, 0.9875], ["Ga", 0.3056, 0.8947, 0.5493], ["Ga", 0.206, 0.108, 0.7766], ["O", 0.7721, 0.4821, 0.6074], ["Ga", 0.8096, 0.7675, 0.5136], ["O", 0.7961, 0.7808, 0.4593]]}, "definitions": "The barrier for holes is the channel's valence edge less the insulator's, and that for electrons is the insulator's conduction edge less the channel's. By our own rule, the glass's valence edge passes over one filled level for every 20 anions, which in oxides usually puts it 0.2 to 0.7 eV under the highest, and with nitrogen can put it further. Its conduction edge passes over up to as many empty levels that are spread over fewer than ten atoms.", "notes_on_the_results": {"why_null": "Most of this design's stacks have no gap, so charge can cross their interfaces and pin the line-up. The mean barriers are left null, as are those of each stack with no gap."}, "run_times": ["r²SCAN and HSE06 on the channel's crystal in our DFT code (8 atoms): 26 s on 16 vCPUs (Intel Xeon).", "melt, quench and vibrations of the glass with PET-MAD, 6 runs (125 atoms): 2,692 to 2,818 s each on 4 vCPUs (AMD EPYC).", "r²SCAN relaxation of the glass in our DFT code, 6 runs (125 atoms): 127 to 565 s each on 16 vCPUs (AMD EPYC, Intel Xeon).", "levels of the glass in our DFT code, once with HSE06 and twice with dielectric-dependent PBE0, 6 runs (125 atoms): 370 to 1,237 s each on 16 vCPUs (AMD EPYC, Intel Xeon).", "melt and quench of the insulator on the channel with PET-MAD, 10 runs (239 atoms): 941 to 1,585 s each on 16 vCPUs (AMD EPYC).", "r²SCAN relaxation of the stack in our DFT code, 10 runs (239 atoms): 124 to 286 s each on 16 vCPUs (AMD EPYC, Intel Xeon)."]}